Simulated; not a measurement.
{"formula": "NpO2Br2", "space_group": "I4/mmm", "property": "Mössbauer parameters", "of": {"nucleus": "237Np"}, "method": {"name": "r²SCAN+rVV10", "program": "dft", "known_error": "In our tests its isomer shifts missed 6 measured ones by 6 mm/s on average, of a range of 92."}, "notes": ["The parameters are for atoms at rest. They are calculated with harder PAW data than usual. Velocities are for the γ ray of 59.54 keV. The coupling is eQVzz, for the ground level's tabulated quadrupole moment Q of +3886 mb (Stone, IAEA, INDC(NDS)-0833, 2021).", "The isomer shift is against NpAl₂, from the density at the nucleus by a straight line that is fitted to the measured shifts of 6 sites. So few sites, of which only one is in a metal, make the known error itself unsure. The one of Np(VI) was missed by 16 mm/s when it was left out of the fit. We haven't compared this nucleus's calculated couplings with measured ones.", "Spin–orbit coupling is left out, which can move the gradients at and beside Np. In our tests it moved some heavy elements' by next to nothing, and Bi's in Bi₂Se₃ by over half.", "The gradients are those of the magnetic state, whose order, uneven filling of the orbitals or slight distortion can give a site a gradient or an asymmetry that the structure's symmetry forbids.", "The remaining notes are on the crystal's structure and ground state.", "A partly filled 5f shell has several states in r²SCAN, and a calculation can end in one that is up to 0.1 eV per atom above the lowest, with another gap and another ranking of the magnetic orders.", "The ground state's moments on neptunium are the spins alone, without the orbital moments that spin–orbit coupling brings. The real moments on neptunium, and their order, may be quite different, or they may vanish.", "r²SCAN puts the filled 5f levels of neptunium too high and the empty ones too low, so the real gap may be much wider than r²SCAN's, as it was by 1.5 to 2 eV in our tests of three dioxides.", "With spin–orbit coupling a gap in r²SCAN+rVV10 is usually too narrow, so it needn't be nearer the real one than the gap without.", "r²SCAN+rVV10 can choose the wrong magnetic order, or give one to a crystal that really has none."], "structure": {"cell": {"a": 4.066, "c": 15.565}, "sites": [["Np", "2a", 0, 0, 0], ["O", "4c", 0, 0.5, 0], ["Br", "4e", 0, 0, 0.1691]], "relaxed_in": "r²SCAN+rVV10", "starting_structure": "a guess, made by putting other elements into another crystal's structure, and relaxing or resizing it with learned potentials"}, "values": {"sites": {"Np": {"isomer_shift_mm_per_s": -52, "quadrupole_coupling_mm_per_s": null}}}, "ground_state": {"method": "r²SCAN+rVV10", "program": "dft", "energy_above_hull_meV_per_atom": 126, "magnetic_order": "antiferromagnetic"}, "notes_on_the_results": {"notes": ["At Np the calculation gives a quadrupole coupling eQVzz of +56.59 mm/s, from Vzz = +28.9 along c and η = 0.00, with Vzz in 10²¹ V/m².", "No quadrupole coupling is given as a value, since the f shell may be partly filled, and this calculation can't be relied on for which of its orbitals are filled.", "No hyperfine field is given, since at Np it usually comes mostly from the 5f electrons' orbital moment, which needs spin–orbit coupling."]}, "run_times": {"this_property": ["r²SCAN+rVV10 single point with electric field gradients (10 atoms, 200 k-points, spin-polarised, 800 eV cutoff): 40 s on 16 vCPUs (AMD EPYC)."]}}